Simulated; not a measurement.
{"formula": "Li3ReH8", "space_group": "I-42m", "property": "orbital make-up of the electronic states", "method": {"name": "r²SCAN, with Löwdin's projections of the states", "program": "our DFT code", "known_error": "In our tests on 61 crystals, our DFT code and VASP agreed within 0.05 eV on a centre and 1 point on a share nine times in ten, but another choice of orbitals often changes a share by 10 to 60% of itself, and typically moves a centre by 0.1 eV, or by 0.3 for an early metal's d and 0.7 for a metal's p."}, "notes": ["Our DFT code projects the states on free atoms' orbitals, made orthogonal by Löwdin's method, and our own script averages over energy, so counts and shares are approximate.", "A shell's centre is the mean energy of the middle 80% of its filled states, over all its element's atoms, and its marks are the means around their 10% and 90% points. Its count includes its share of the bonds, so a formally empty shell has one too.", "Energies are from the valence-band top, and states are counted down to −12 eV. A shell may have gaps between its marks, so its centre is a mean and needn't be a level. Weight in a distant band can pull a mark far out, and the centre too.", "The shares of the highest filled and the lowest empty state are means over any states that are degenerate with them. Those within 0.3 eV can differ, since a flatter band nearby can outweigh that state.", "The rest of the states lies in shells that aren't named, such as most elements' outer s, or in no orbital, as between the atoms. Most metals' empty p shells aren't projected on, so their neighbours' counts and shares take in part of that weight.", "These states are calculated without spin–orbit coupling, which would split Re 5d.", "The remaining notes are on the crystal's structure and ground state.", "The crystal lies 19 meV per atom above another structure of this formula, one built by analogy with a form of Na₃ReH₈, in space group Cm.", "The gap in r²SCAN is typically 20 to 30% too narrow, by our tests."], "structure": {"cell": {"a": 4.965, "c": 7.432}, "sites": [["Li", "2a", 0, 0, 0], ["Li", "4d", 0, 0.5, 0.25], ["Re", "2b", 0, 0, 0.5], ["H", "8i", 0.1379, 0.1379, 0.3141], ["H", "8i", 0.2339, 0.2339, 0.5632]], "relaxed_in": "r²SCAN", "starting_structure": "a calculated one from the Alexandria database"}, "values": {"filled_shells": {"Re 5d": {"electrons_per_atom": 6.3, "centre_eV": -3.1, "lower_mark_eV": -5.2, "upper_mark_eV": -0.3}, "H 1s": {"electrons_per_atom": 1.2, "centre_eV": -4.34, "lower_mark_eV": -7.2, "upper_mark_eV": -2.7}}, "shares_within_0.3_eV_of_the_valence_band_top_percent": {"Re 5d": 95, "H 1s": 2, "the rest": 3}, "shares_within_0.3_eV_of_the_conduction_band_bottom_percent": {"Re 5d": 35, "H 1s": 28, "the rest": 37}, "shares_of_the_highest_filled_state_percent": {"Re 5d": 98, "the rest": 2}, "shares_of_the_lowest_empty_state_percent": {"H 1s": 34, "Re 5d": 29, "the rest": 36}}, "ground_state": {"method": "r²SCAN", "program": "our DFT code", "energy_above_hull_meV_per_atom": 19, "magnetic_order": "none"}, "run_times": {"this_property": ["Our DFT code, r²SCAN single point with density of states (12 atoms, 7×7×7 k-mesh, 15×15×15 k-mesh for the density of states): 8 s on 16 vCPUs (AMD EPYC)."]}}